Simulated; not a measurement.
{"formula": "Na3NpV2Se6", "space_group": "C2/m", "property": "orbital make-up of the electronic states", "method": {"name": "r²SCAN, with Löwdin's projections of the states", "program": "our DFT code", "known_error": "In our tests on 61 crystals, our DFT code and VASP agreed within 0.05 eV on a centre and 1 point on a share nine times in ten, but another choice of orbitals often changes a share by 10 to 60% of itself, and typically moves a centre by 0.1 eV, or by 0.3 for an early metal's d and 0.7 for a metal's p."}, "notes": ["Our DFT code projects the states on free atoms' orbitals, made orthogonal by Löwdin's method, and our own script averages over energy, so counts and shares are approximate.", "A shell's centre is the mean energy of the middle 80% of its filled states, over all its element's atoms, and its marks are the means around their 10% and 90% points. Its count includes its share of the bonds, so a formally empty shell has one too.", "Energies are from the Fermi level, and states are counted down to −12 eV, or −17 for Np 6d, V 3d and Se 4p. A shell may have gaps between its marks, so its centre is a mean and needn't be a level. Weight in a distant band can pull a mark far out, and the centre too.", "In reality the 5f states of Np are much changed by spin–orbit coupling and by correlation, which are left out, so their figures are only a rough guide.", "Densities of states are of both spins, and are converged to about 5%, except beside narrow peaks and in dips. Those at the Fermi level are averaged over about 0.1 eV, so beside a steep edge they take in its tail.", "The rest of the states lies in shells that aren't named, such as most elements' outer s, or in no orbital, as between the atoms. Most metals' empty p shells aren't projected on, so their neighbours' counts and shares take in part of that weight.", "The d shell of Np is wide enough to take in part of the neighbours' states, so its weight in the filled states and at the Fermi level can be too high.", "These states are calculated without spin–orbit coupling, which would split Se 4p.", "The remaining notes are on the crystal's structure and ground state.", "A partly filled 5f shell has several states in r²SCAN, and a calculation can end in one that is up to 0.1 eV per atom above the lowest, with another gap and another ranking of the magnetic orders.", "The ground state's moments on neptunium are the spins alone, without the orbital moments that spin–orbit coupling brings. The real moments on neptunium, and their order, may be quite different, or they may vanish.", "Without a U, r²SCAN can turn an insulating sulfide or selenide with moments into a metal, as r²SCAN did GaV₄S₈ in our tests, though most such metals had no gap in HSE06 either.", "r²SCAN can give a metal moments that are too large, or that the real one lacks, and can choose the wrong order."], "caution": "The crystal's structure or ground state is in some doubt; see the notes after the results.", "structure": {"cell": {"a": 6.774, "b": 11.74, "c": 7.241, "beta": 108.33}, "sites": [["Na", "2a", 0, 0, 0], ["Na", "4g", 0, 0.3378, 0], ["Np", "2d", 0, 0.5, 0.5], ["V", "4h", 0, 0.1675, 0.5], ["Se", "4i", 0.2178, 0, 0.7152], ["Se", "8j", 0.2505, 0.1769, 0.2838]], "relaxed_in": "r²SCAN", "starting_structure": "a calculated one from the Alexandria database"}, "values": {"filled_shells": {"Np 6d": {"electrons_per_atom": 2.3, "centre_eV": null, "lower_mark_eV": null, "upper_mark_eV": -1.9}, "Np 5f": {"electrons_per_atom": 4.0, "centre_eV": -1.07, "lower_mark_eV": -2.3, "upper_mark_eV": -0.5}, "V 3d": {"electrons_per_atom": 3.6, "centre_eV": -1.34, "lower_mark_eV": -3.6, "upper_mark_eV": -0.1}, "Se 4p": {"electrons_per_atom": 4.8, "centre_eV": -2.75, "lower_mark_eV": -4.2, "upper_mark_eV": -1.5}}, "states_at_the_fermi_level_per_eV_per_atom": 0.67, "mean_states_per_eV_per_atom_in_ranges_from_the_fermi_level": {"−1.5 to 0 eV": 0.57, "−0.3 to 0 eV": 0.48, "0 to 0.3 eV": 0.29, "0 to 1.5 eV": 0.28}, "shares_at_the_fermi_level_percent": {"V 3d": 80, "Se 4p": 9, "Np 5f": 8, "Np 6d": 1, "the rest": 2}, "states_at_the_fermi_level_per_eV_per_atom_of_its_element": {"Np 6d": 0.085, "Np 5f": 0.62, "V 3d": 3.22, "Se 4p": 0.12}}, "ground_state": {"method": "r²SCAN", "program": "our DFT code", "energy_above_hull_meV_per_atom": 0, "magnetic_order": "ferromagnetic", "kind_of_order_is_decided_in_this_method": false}, "notes_on_the_results": {"notes": ["Part of Np 6d lies far down, among the s bands, which pull its lower mark down to −12.9 eV, and can pull its centre too, which comes out at −4.58 eV, so neither is given as a value.", "Within 1.5 eV of the Fermi level the density of states, per eV and atom and averaged over about 0.1 eV, is highest (0.98) at −0.90 eV. It stays above half of that from −1.03 to −0.78 eV. Unaveraged, it is under 0.002, as in a gap or a very light band, from about +0.18 to +0.73 eV.", "The remaining notes are on the crystal's structure and ground state.", "The magnetic order is undecided, since the lowest states are too close to rank with confidence.", "The ground state's Fermi level lies about 0.1 eV below a gap of about 0.6 eV, with 1 hole between them for every 12 atoms. r²SCAN puts the filled 5f levels of neptunium too high and the empty ones too low, which can close a gap, and then makes its magnetic order unreliable."]}, "run_times": {"this_property": ["Our DFT code, r²SCAN single point with density of states (12 atoms, 245 k-points, 1,440-point k-mesh for the density of states, spin-polarised): 4.4 min on 16 vCPUs (Intel Xeon)."]}}